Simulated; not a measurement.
{"formula": "TiAl3", "space_group": "Pm-3m", "property": "dilute substitutional solute", "of": {"solute": "Zr"}, "method": {"name": "r²SCAN supercell, relaxed in a fixed cell and corrected for its strain", "program": "dft", "known_error": "In pure non-magnetic metals, plain r²SCAN missed 22 measured heats of solution by 0.13 eV on average and up to 0.5, 32 changes of volume by 0.6 Å³ and up to 3.8, with transition metals' the worst, and 18 bindings with a vacancy by 0.07 eV and up to 0.2, and all three heats at saturation were 0.3 to 0.7 eV too high; no compound was checked."}, "notes": ["One atom of Zr took the place of one of Ti or Al in a supercell of 48 atoms that repeats every 9.7 Å, and the atoms were relaxed in the fixed cell. Each of two unlike sites was calculated."], "caution": "The crystal's structure or ground state is in some doubt; see the notes after the results.", "values": {"replaces": "Ti", "heat_of_solution_from_its_element_eV": -1.89, "chemical_potential_of_the_replaced_atom_for_that_heat_from_its_element_eV": -1.63, "heat_of_solution_at_saturation_eV": 0.21, "change_of_volume_Å3_per_solute_atom": 6.7, "strongest_binding_with_a_neighbouring_vacancy_that_is_not_rare_at_that_chemical_potential_eV": -0.02, "that_vacancy_is_of": "Ti"}, "structure": {"cell": {"a": 3.956}, "sites": [["Ti", "1a", 0, 0, 0], ["Al", "3c", 0, 0.5, 0.5]], "relaxed_in": "r²SCAN", "starting_structure": "a calculated one from the Materials Cloud three-dimensional crystals database, as copied in the data set Massive Atomic Diversity"}, "ground_state": {"method": "r²SCAN", "program": "dft", "energy_above_hull_meV_per_atom": 33, "magnetic_order": "none"}, "notes_on_the_results": {"notes": ["Its heat of solution on Ti is −1.89 eV, counted from ω-Zr (space group P6/mmm, lower in r²SCAN than its usual form), so dissolving it gives off heat. That is for the growth of the host that favours the solute most, with a chemical potential, counted from the element at 0 K, of −1.63 eV for Ti, in equilibrium with elemental Al. The heat would be 0.10 eV on Al, in the growth that favours each. So those differences needn't be site preferences. The Zr prefers the site of Ti to that of Al by 2.21 eV where the host is grown poorest in Ti, and the site of Ti to that of Al by 1.33 eV where it is poorest in Al. At saturation the heat on Ti is 0.21 eV, with chemical potentials, counted from the elements at 0 K, of −1.44 eV for Zr and −0.97 eV for Ti, in equilibrium with solid ZrAl₃ from the Materials Project. The higher the heat at saturation, the less dissolves.", "With the Zr on Ti, relaxing moves the nearest atoms: 12 Al by 0.04 Å outwards. The Zr stays on the site, and as nearest neighbours has 12 Al at 2.84 Å. By the cell's stress and the host's bulk modulus, each atom of Zr would swell the crystal by 6.7 Å³, or 43% of a mean atom's volume. For the fixed cell's strain, 0.01 eV has been taken off its energy there. The Zr has next to no moment.", "On Al the Zr would change the volume by +11.3 Å³, and has 8 Al at 2.80 Å and 4 Ti at 2.90 Å.", "Its binding energy with a vacancy of Ti at 3.96 Å is −0.02 eV, which is too little to tell from none. There the Zr, which is on Ti, hardly moves towards the empty site or away. With other neighbours it is 0.00 eV for Al at 2.80 Å. Each is counted from the solute and the vacancy in cells of their own, with every cell corrected for its strain. A lone vacancy takes −0.47 eV on Ti and 1.07 eV on Al, in the growth for which the heat of solution is given. A kind that takes over 0.3 eV more than the cheapest is rare, and its binding doesn't count.", "No site between the atoms was calculated. Each cell was relaxed again after the Zr, or a lone vacancy's neighbour, had been pushed 0.3 Å off its place, so that no symmetry could hold it. That gained no more than 0.02 eV. A lower form may still have been missed. Zero-point motion and the entropy of vibrations are left out.", "The remaining notes are on the crystal's structure and ground state.", "The crystal lies 33 meV per atom above another structure of this formula, in space group I4/mmm."]}, "run_times": {"this_property": ["Choice of a supercell: 3 s on 16 vCPUs (Intel Xeon).", "r²SCAN single point, 3 runs (4 atoms, 2,592 k-points): 10 to 18 s each on 4 vCPUs, summing to 45 s.", "r²SCAN single point, 14 runs: from 28 s (47 atoms, 3×3×3 k-mesh, spin-polarised) to 3.1 min (47 atoms, 6×6×6 k-mesh) on 16 vCPUs (AMD EPYC), summing to 16 min.", "r²SCAN relaxation in a fixed cell, 18 runs (3×3×3 k-mesh): from 15 s (48 atoms, 3 steps) to 51 s (48 atoms, 5 steps) on 16 vCPUs, summing to 9.1 min.", "Together these used 6.7 vCPU-hours.", "Its runs, timed or not, include those on the perfect crystal, but not any shared ones behind its elements' energies and its competing phases."]}}